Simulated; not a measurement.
{"formula": "CaAg2GeSe4", "space_group": "I222", "property": "band gap", "method": {"name": "HSE06, without phonons or spin–orbit coupling, but for the values that name the coupling", "program": "dft", "known_error": "In our tests on 80 compounds of Cu or Ag, HSE06 missed the measured gap by 0.35 eV on average, and was usually too narrow."}, "notes": ["The change that spin–orbit coupling makes to the gap is from HSE06 made self-consistent with it.", "Coordinates of k are in the reciprocal axes of the conventional cell."], "structure": {"cell": {"a": 7.121, "b": 7.367, "c": 7.431}, "sites": [["Ag", "4g", 0, 0.2997, 0], ["Ca", "2b", 0.5, 0, 0], ["Ge", "2c", 0, 0, 0.5], ["Se", "8k", 0.191, 0.1847, 0.3157]], "relaxed_in": "r²SCAN+rVV10", "starting_structure": "a calculated one, made by putting other elements into a structure from the Materials Project or the Crystallography Open Database and relaxing it with the learned potential PET-OMat"}, "values": {"band_gap_eV": 0.63, "gap_type": "indirect", "valence_top_at": "zone-boundary point k = (0, 0, 1)", "conduction_bottom_at": "Γ", "least_direct_gap_eV": 0.72, "least_direct_gap_at": "zone-boundary point k = (0, 0, 1)", "band_gap_with_spin_orbit_eV": 0.62, "least_direct_gap_with_spin_orbit_eV": 0.72}, "ground_state": {"method": "r²SCAN+rVV10", "program": "dft", "energy_above_hull_meV_per_atom": 45, "band_gap_eV": 0.16, "magnetic_order": "none"}, "run_times": {"this_property": ["HSE06 single point with band energies, 4 runs (8 atoms): from 33 s (4×4×4 k-mesh, bands at 1 k-point) to 2.0 min (96 k-points, bands at 1 k-point) on 16 vCPUs, summing to 4.5 min.", "HSE06 single point, 2 runs (8 atoms): 36 s (4×4×4 k-mesh) and 14 min (96 k-points) on 16 vCPUs (AMD EPYC).", "r²SCAN+SOC single point with band energies (8 atoms, 4×4×4 k-mesh, with a search for the band edges over many further k-points): 16 s on 16 vCPUs (AMD EPYC).", "HSE06+SOC single point (8 atoms, 4×4×4 k-mesh): 6.5 min on 16 vCPUs (Intel Xeon).", "HSE06+SOC single point with band energies (8 atoms, 4×4×4 k-mesh, bands at 4 k-points): 3.0 min on 32 vCPUs (AMD EPYC).", "r²SCAN single point, 2 runs (8 atoms): 10 s (45 k-points) and 19 s (192 k-points) on 4 vCPUs (AMD EPYC).", "r²SCAN single point with band energies, 2 runs (8 atoms, 108 k-points): 15 s (bands at 8 k-points) and 37 s (bands at 102 k-points) on 4 vCPUs (AMD EPYC).", "Together these used 8.6 vCPU-hours."]}}